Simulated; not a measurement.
{"formula": "HfRuP", "space_group": "P-62m", "property": "orbital make-up of the electronic states", "method": {"name": "r²SCAN, with Löwdin's projections of the states", "program": "our DFT code", "known_error": "In our tests on 61 crystals, our DFT code and VASP agreed within 0.05 eV on a centre and 1 point on a share nine times in ten, but another choice of orbitals often changes a share by 10 to 60% of itself, and typically moves a centre by 0.1 eV, or by 0.3 for an early metal's d and 0.7 for a metal's p."}, "notes": ["Our DFT code projects the states on free atoms' orbitals, made orthogonal by Löwdin's method, and our own script averages over energy, so counts and shares are approximate.", "A shell's centre is the mean energy of the middle 80% of its filled states, over all its element's atoms, and its marks are the means around their 10% and 90% points. Its count includes its share of the bonds, so a formally empty shell has one too.", "Energies are from the Fermi level, and states are counted down to −12 eV, or −17 for Hf 5d and P 3p. A shell may have gaps between its marks, so its centre is a mean and needn't be a level. Weight in a distant band can pull a mark far out, and the centre too.", "Densities of states are of both spins, and are converged to about 5%, except beside narrow peaks and in dips. Those at the Fermi level are averaged over about 0.1 eV, so beside a steep edge they take in its tail.", "The rest of the states lies in shells that aren't named, such as most elements' outer s, or in no orbital, as between the atoms. Most metals' empty p shells aren't projected on, so their neighbours' counts and shares take in part of that weight.", "These states are calculated without spin–orbit coupling, which would split Hf 5d."], "caution": "The crystal's structure or ground state is in some doubt; see the notes after the results.", "values": {"filled_shells": {"Hf 5d": {"electrons_per_atom": 3.1, "centre_eV": -3.46, "lower_mark_eV": null, "upper_mark_eV": -0.6}, "Ru 4d": {"electrons_per_atom": 7.3, "centre_eV": -3.01, "lower_mark_eV": -5.9, "upper_mark_eV": -1.0}, "P 3p": {"electrons_per_atom": 3.6, "centre_eV": -5.35, "lower_mark_eV": -7.2, "upper_mark_eV": -2.2}}, "states_at_the_fermi_level_per_eV_per_atom": 0.7, "mean_states_per_eV_per_atom_in_ranges_from_the_fermi_level": {"−1.5 to 0 eV": 0.46, "−0.3 to 0 eV": 0.56, "0 to 0.3 eV": 0.43, "0 to 1.5 eV": 0.5}, "shares_at_the_fermi_level_percent": {"Ru 4d": 42, "Hf 5d": 41, "P 3p": 10, "the rest": 8}, "states_at_the_fermi_level_per_eV_per_atom_of_its_element": {"Hf 5d": 0.86, "Ru 4d": 0.87, "P 3p": 0.2}}, "structure": {"cell": {"a": 6.396, "c": 3.781}, "sites": [["Hf", "3f", 0.4166, 0, 0], ["Ru", "3g", 0.7536, 0, 0.5], ["P", "1a", 0, 0, 0], ["P", "2d", "1/3", "2/3", 0.5]], "relaxed_in": "r²SCAN", "starting_structure": "a calculated one from the Materials Project"}, "ground_state": {"method": "r²SCAN", "program": "our DFT code", "energy_above_hull_meV_per_atom": 14, "magnetic_order": "none"}, "notes_on_the_results": {"notes": ["Part of Hf 5d lies far down, among the s bands, which pull its lower mark down to −8.7 eV, so that isn't given as a value.", "Within 1.5 eV of the Fermi level the density of states, per eV and atom and averaged over about 0.1 eV, is highest (0.94) at +0.65 eV. It stays above half of that from +0.53 to +0.78 eV. Within 1.5 eV of the Fermi level it is lowest (0.18) at +0.40 eV.", "The remaining notes are on the crystal's structure and ground state.", "The crystal lies 14 meV per atom above another structure of this formula, one built by analogy with a form of ZrRuP, in space group Pnma."]}, "run_times": {"this_property": ["Our DFT code, r²SCAN single point with density of states (9 atoms, 441 k-points, 2,448-point k-mesh for the density of states): 74 s on 4 vCPUs (AMD EPYC)."]}}